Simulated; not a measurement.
{"formula": "BaGaAlTe4", "space_group": "P4/nbm", "property": "point defect", "of": {"defect": "N on Te's site"}, "method": {"name": "r²SCAN+rVV10 supercell at one k-point, searched from several starting structures in PBEsol, corrected for its size, and set against HSE06's band edges", "program": "VASP 6.6.1, with our DFT code for the band edges and the permittivity, and pydefect 0.10.1 for the correction", "known_error": "Twenty-four acceptors' levels were 0.26 eV from measured ones on average, and mostly too deep, and localised holes were up to 0.8 eV too deep; formation energies were 0.5 eV off for Schottky and Frenkel pairs, nearly all in halides, and a like calculation of neutral oxygen vacancies was 0.8 eV off."}, "notes": ["Charges from +1 to −1 were calculated, in a supercell of 56 atoms whose images lie 13.4 Å apart. There, at one mean-value k-point, away from Γ, VASP relaxed eight defect structures with PBEsol, and then, with r²SCAN+rVV10, the best at each charge that the defect held. A relaxation stops, often at its first step in the second functional, once it is predicted to gain under 4 meV more in the first or 8 meV in the second, and that gain is counted. One that runs out of steps may have up to 50 meV left. The size correction (after Kumagai and Oba) uses a static permittivity of 9.3 to 11.8 by axis.", "N₂ is taken as no richer than at 1000 K and 1 bar, and all else is at 0 K.", "Only the nearest neighbours are listed, so longer bonds may be left out.", "The remaining notes are on the crystal's structure and ground state.", "The gap in r²SCAN+rVV10 is typically 20 to 30% too narrow, by our tests.", "With spin–orbit coupling a gap in r²SCAN+rVV10 is usually too narrow, so it needn't be nearer the real one than the gap without."], "caution": "Some of these results are doubtful; see the notes after them.", "values": {"host_band_gap_eV": 1.67, "stable_charges": [0, -1], "further_charges_may_be_stable": true, "transition_levels": [{"charges": "0/-1", "above_valence_band_eV": 0.47, "below_conduction_band_eV": 1.2, "kind": "hole localised at the defect"}], "formation_energy_with_fermi_level_at_valence_band_top_eV": {"0": 4.09, "-1": 4.56}, "formation_energy_with_fermi_level_in_mid_gap_eV": 3.73, "growth_for_these_energies": {"favours_the_defect": "most", "chemical_potentials_from_elements_at_0_K_eV": {"N": -1.83, "Te": -0.04}, "in_equilibrium_with": ["solid BaGa₂Te₄ (structure by analogy)", "solid AlN from the Materials Project", "solid BaTe₂ from the Materials Project"]}, "unpaired_electrons": {"0": 1, "-1": 0}, "capture_of_a_carrier": {"charge_before": 0, "captures": "electron", "zero_phonon_line_eV": 1.2, "relaxation_energy_eV": 0.75, "mean_phonon_energy_meV": 25, "huang_rhys_factor": null, "classical_barrier_to_nonradiative_capture_eV": 0.07, "emission_peak_if_radiative_eV": null, "emission_width_at_300_K_eV": null}}, "structure": {"origin_choice": 2, "cell": {"a": 8.511, "c": 6.724}, "sites": [["Ba", "2a", 0.25, 0.25, 0], ["Ga", "2c", 0.75, 0.25, 0], ["Al", "2d", 0.75, 0.25, 0.5], ["Te", "8m", 0.0812, 0.9188, 0.2525]], "relaxed_in": "r²SCAN+rVV10", "starting_structure": "a calculated one, made by putting other elements into a structure from the Materials Project or the Crystallography Open Database and relaxing it with the learned potential PET-OMat"}, "ground_state": {"method": "r²SCAN+rVV10", "program": "our DFT code", "energy_above_hull_meV_per_atom": 0, "magnetic_order": "none"}, "notes_on_the_results": {"notes": ["Aligned by the mean electrostatic potential, HSE06's valence-band top lies 0.20 eV below r²SCAN+rVV10's, and its conduction-band bottom 0.18 eV above r²SCAN+rVV10's, whose gap is 1.29 eV with the supercell's settings. These values leave out spin–orbit coupling, which narrows the ground state's gap by 0.25 eV. Unless it is said below, a deep level stays put while those edges move, so its depth changes by that edge's shift.", "At the level (0/−1) the hole is localised on and around one N (one with 1 Al, 2 Ba and 1 Ga neighbours). Its energy is taken from the orbital that it empties, in the distorted cell with that orbital filled, since r²SCAN would spread it out, and moves with the valence-band top from r²SCAN to HSE06. It isn't known whether the defect can turn positive, since no starting structure put a second hole into the first one's distortion.", "At a charge of −1, it has 1 Al at 1.83 Å, 1 Ga at 1.94 Å and 2 Ba at 2.79 Å, where Te had 1 Al at 2.63 Å, 1 Ga at 2.65 Å and 2 Ba at 3.59 Å, and lies 0.7 Å off the site, and 2 Ba atoms have moved 1.0 Å towards the defect's site. At a charge of 0 the defect has the localised hole. 51% of its orbital is on one N, with 26% on one Te nearby. The N's bond to Al, of 1.83 Å, hardly changes, its bond to Ga, of 1.94 Å, shortens by 0.05 Å, and its 2 bonds to Ba, of 2.79 Å, lengthen by between 0.12 and 1.36 Å. The N moves 0.60 Å relative to those neighbours.", "At a charge of 0 the defect can capture an electron from the conduction-band bottom, which frees 1.20 eV. The atoms then move, by 13.1 amu^½ Å in mass-weighted distance, and give 0.75 eV to phonons, so the emission peaks at 0.45 eV. Of that relaxation, 0.12 eV is the correction for the cell's size, mostly for the ions' polarisation beyond it. The motion and its forces are only those within the cell. By the forces that set off that motion, the phonons' mean energy is 25 meV, and so the Huang–Rhys factor is 30. That makes the band 0.32 eV wide at half its height in the cold, and 0.48 eV at 300 K. The two states' parabolas cross 0.07 eV up, which is the classical barrier to capture without light. Any error in HSE06's gap passes into these energies. Stiff modes rule the phonons' mean energy, and far softer ones the atoms' motion, so that Huang–Rhys factor can't be trusted. By these energies so much of what the capture frees goes to phonons that it would hardly give light, so its peak and width are only for information. In our tests in GaN, this method's emission peaks were 0.15 to 0.9 eV too low."]}, "run_times": {"this_property": ["Our DFT code, r²SCAN single point, 2 runs (14 atoms): 13 s (24 k-points) and 21 s (72 k-points) on 4 vCPUs (AMD EPYC).", "Our DFT code, r²SCAN single point with band energies (14 atoms, 24 k-points, bands at 34 k-points): 16 s on 16 vCPUs (AMD EPYC).", "Our DFT code, r²SCAN single point with band energies, 2 runs (14 atoms, 24 k-points): 19 s (bands at 11 k-points) and 19 s (bands at 8 k-points) on 4 vCPUs (AMD EPYC).", "Our DFT code, HSE06 single point with band energies (14 atoms, 36 k-points, bands at 1 k-point): 3.0 min on 16 vCPUs (AMD EPYC).", "Our DFT code, r²SCAN single point with band energies (14 atoms, 54 k-points, bands at 4 k-points): 16 s on 4 vCPUs (AMD EPYC).", "Our DFT code, r²SCAN DFPT Γ-point phonons, permittivity and Born charges with their ground state (14 atoms, 54 k-points, further k-points of its own for the field's response): 78 s on 16 vCPUs (AMD EPYC).", "pydefect, finite-size charge corrections, 15 runs: 2 to 3 s each on 4 vCPUs (AMD EPYC), summing to 38 s.", "Its runs, timed or not, include those on the perfect crystal, and any on an element, but not those behind its hull of competing phases."]}}